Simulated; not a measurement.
{"material": "amorphous B₀.₉Si₀.₁O₁.₅₅ on 4H-SiC", "family": "amorphous insulators on GaN and silicon carbide", "design": {"channel": "4H-SiC", "host": "B", "guest": "Si", "share": 0.1, "nitrogen": 0}, "what": "one cell of amorphous B₀.₉Si₀.₁O₁.₅₅", "formula": "B46O79Si5", "method": "Quenched from the melt with the learned potential PET-MAD, which also gave the vibrations, and relaxed with its cell in r²SCAN (our DFT code). The gap with vibrations is from one snapshot, so its difference from the gap at rest is noisy. A gap is at Γ. It passes over one filled level for every 20 anions, and up to as many empty ones that are spread over fewer than ten atoms. The optical permittivity is from r²SCAN in VASP.", "check_against_measurements": {"summary": "Barriers for holes were compared with 18 photoemission values from three groups, mostly of simple oxides on GaN. A change of insulator within one group's values was 0.63 eV off, against 1.03 eV for predicting no change, but among the metal oxides alone it was hardly better than predicting no change. Barriers for electrons failed the same check (1.6 eV off, no better than no change), and oxynitrides, the interface's own dipole and the other properties are unchecked.", "properties": {"barrier for holes": {"bar": "missed, with an error in a change of 0.63 eV, where 0.5 was allowed and predicting no change gives 1.03", "least_change_taken_as_resolved": "0.65 eV"}}, "failed": {"barrier for electrons": "an error in a change of 1.63 eV, against a bar of 0.50 and 1.60 for predicting no change"}}, "known_limit": "Against 12 measured cases on GaN and SiC, ten of this method's conduction edges were within about 0.8 eV, as often high as low. MgO's was about 3 eV too low, and that of an oxide of Al and Ti 1.5 eV too high. So a change in the barrier for electrons between insulators was no better than predicting none.", "caveats": ["By our own rule, a cell is partly crystallised if its cations' strongest Bragg peak is over half a perfect crystal's. Glassy ones have 0.15 to 0.4 of it, and some lie between.", "The hybrid's gaps of these glasses can miss those of real films by about 2 eV either way. Silica's is 9.9 eV against a measured 8.9 (Afanas'ev and Stesmans, 2000), and MgO's barriers on GaN are 2.3 eV for holes and 0.1 for electrons, against a measured 1.2 and 2.8 (Supardan and colleagues, 2019)."], "quench_ps": 14.1, "partly_crystallised": false, "density_g_cm3": 1.536, "optical_permittivity_zz": 1.89, "gap_ev": {"r2scan": 6.702, "hse06": 7.701, "dielectric_dependent_pbe0": 11.248, "dielectric_dependent_pbe0_with_vibrations": 10.724}, "cations": {"B": {"anions_around": 3.0, "median_bond_angstrom": 1.364}, "Si": {"anions_around": 4.0, "median_bond_angstrom": 1.62}}, "largest_force_left_ev_angstrom": 0.054, "structure_from_learned_potential": {"lattice_angstrom": [[12.251, 0.0, 0.0], [0.0, 12.251, 0.0], [0.0, 0.0, 12.251]], "sites_fractional": [["O", 0.3696, 0.1444, 0.3091], ["O", 0.1985, 0.7177, 0.3152], ["B", 0.4347, 0.0085, 0.6824], ["O", 0.8589, 0.4317, 0.5886], ["O", 0.8804, 0.5284, 0.7519], ["B", 0.3247, 0.0589, 0.0827], ["O", 0.8438, 0.0517, 0.5229], ["O", 0.2122, 0.3975, 0.6196], ["O", 0.6792, 0.4293, 0.4683], ["B", 0.5509, 0.0127, 0.8369], ["O", 0.6366, 0.7882, 0.2275], ["B", 0.9285, 0.23, 0.1099], ["O", 0.7767, 0.0996, 0.6971], ["B", 0.1316, 0.767, 0.2417], ["O", 0.353, 0.7768, 0.7533], ["B", 0.0314, 0.9527, 0.6412], ["O", 0.9724, 0.9954, 0.3666], ["B", 0.0557, 0.0903, 0.1652], ["B", 0.952, 0.3035, 0.3867], ["O", 0.184, 0.1444, 0.608], ["B", 0.6099, 0.3366, 0.7483], ["B", 0.1593, 0.4355, 0.0153], ["B", 0.3116, 0.9482, 0.9218], ["B", 0.1468, 0.1728, 0.7104], ["O", 0.4274, 0.6774, 0.899], ["O", 0.9003, 0.6521, 0.0926], ["B", 0.3465, 0.4814, 0.98], ["O", 0.4286, 0.5395, 0.0285], ["O", 0.394, 0.4089, 0.5567], ["B", 0.1888, 0.3506, 0.1886], ["B", 0.3619, 0.6361, 0.492], ["O", 0.4878, 0.3686, 0.3907], ["O", 0.6279, 0.4594, 0.2546], ["O", 0.6856, 0.8597, 0.6295], ["O", 0.6706, 0.0814, 0.0953], ["O", 0.3211, 0.6842, 0.5859], ["O", 0.0239, 0.3863, 0.3941], ["O", 0.6576, 0.4151, 0.6838], ["B", 0.3465, 0.1515, 0.417], ["B", 0.116, 0.3702, 0.6702], ["B", 0.964, 0.3987, 0.9828], ["Si", 0.7352, 0.3868, 0.5787], ["O", 0.005, 0.1877, 0.1819], ["Si", 0.9014, 0.0966, 0.4134], ["O", 0.3838, 0.8631, 0.9246], ["B", 0.1976, 0.9677, 0.2005], ["B", 0.9258, 0.4653, 0.6719], ["O", 0.4627, 0.0531, 0.7806], ["O", 0.7465, 0.2529, 0.5802], ["O", 0.2548, 0.2853, 0.2501], ["O", 0.6654, 0.2646, 0.3287], ["O", 0.8003, 0.5971, 0.9099], ["O", 0.5064, 0.7082, 0.0774], ["O", 0.0497, 0.9323, 0.5337], ["B", 0.1591, 0.9905, 0.7925], ["B", 0.5406, 0.682, 0.5486], ["O", 0.3574, 0.3348, 0.7328], ["O", 0.2943, 0.591, 0.4182], ["O", 0.3642, 0.395, 0.9128], ["O", 0.5101, 0.9476, 0.6249], ["O", 0.9694, 0.8076, 0.41], ["O", 0.2403, 0.5108, 0.9999], ["B", 0.6087, 0.0137, 0.0316], ["O", 0.938, 0.9981, 0.6836], ["B", 0.7811, 0.0807, 0.0973], ["B", 0.8559, 0.5157, 0.8588], ["B", 0.6879, 0.5426, 0.2132], ["O", 0.8045, 0.1309, 0.3297], ["B", 0.3201, 0.3785, 0.6375], ["Si", 0.7821, 0.6357, 0.0344], ["O", 0.3787, 0.2356, 0.4835], ["B", 0.9364, 0.9449, 0.0888], ["O", 0.4728, 0.6357, 0.4737], ["O", 0.3371, 0.043, 0.9744], ["O", 0.2158, 0.9339, 0.8686], ["O", 0.5756, 0.0556, 0.9346], ["O", 0.0608, 0.4531, 0.9669], ["O", 0.3364, 0.162, 0.1214], ["O", 0.7145, 0.5445, 0.1048], ["O", 0.2938, 0.9688, 0.1456], ["Si", 0.607, 0.7907, 0.0988], ["O", 0.33, 0.0247, 0.65], ["B", 0.7722, 0.2382, 0.3306], ["B", 0.7234, 0.1937, 0.6728], ["B", 0.3185, 0.1966, 0.2258], ["B", 0.7155, 0.7779, 0.5614], ["O", 0.8229, 0.7759, 0.5294], ["O", 0.8795, 0.4206, 0.9144], ["O", 0.0344, 0.4453, 0.6688], ["O", 0.9532, 0.3279, 0.0668], ["O", 0.101, 0.2735, 0.7248], ["B", 0.3905, 0.7234, 0.6639], ["B", 0.4193, 0.3648, 0.8217], ["O", 0.7914, 0.7921, 0.3386], ["B", 0.2682, 0.0788, 0.5754], ["O", 0.0218, 0.017, 0.0868], ["O", 0.5019, 0.7144, 0.649], ["B", 0.8532, 0.049, 0.6331], ["O", 0.1483, 0.068, 0.2216], ["O", 0.5299, 0.3641, 0.8199], ["O", 0.6462, 0.2303, 0.7454], ["B", 0.6011, 0.9096, 0.6809], ["B", 0.7153, 0.7331, 0.2837], ["O", 0.5766, 0.9124, 0.0628], ["B", 0.8602, 0.7855, 0.425], ["O", 0.7247, 0.6226, 0.2825], ["O", 0.9752, 0.205, 0.4352], ["B", 0.4546, 0.6444, 0.0035], ["O", 0.1432, 0.8765, 0.2283], ["O", 0.2909, 0.069, 0.4662], ["Si", 0.615, 0.3838, 0.361], ["O", 0.9541, 0.8366, 0.0763], ["B", 0.3881, 0.7731, 0.8592], ["O", 0.1486, 0.1023, 0.7963], ["O", 0.8331, 0.1792, 0.0878], ["O", 0.1832, 0.3448, 0.0777], ["B", 0.1983, 0.6216, 0.3706], ["O", 0.055, 0.7085, 0.1858], ["O", 0.6471, 0.6994, 0.5222], ["B", 0.9991, 0.9116, 0.4371], ["B", 0.9698, 0.7352, 0.1188], ["O", 0.7123, 0.7476, 0.0307], ["O", 0.1132, 0.9294, 0.7117], ["O", 0.8511, 0.3196, 0.3382], ["B", 0.0885, 0.4568, 0.3384], ["O", 0.613, 0.9317, 0.7898], ["O", 0.1085, 0.5566, 0.3817], ["O", 0.8312, 0.9803, 0.0989], ["O", 0.1316, 0.4323, 0.2384], ["B", 0.421, 0.3391, 0.4741]]}, "structure_after_r2scan": {"lattice_angstrom": [[12.399, -0.647, -0.007], [-0.647, 13.126, -0.058], [-0.007, -0.058, 12.667]], "sites_fractional": [["O", 0.3568, 0.1218, 0.3143], ["O", 0.1347, 0.7083, 0.3633], ["B", 0.4228, 0.0248, 0.716], ["O", 0.878, 0.4651, 0.6408], ["O", 0.9477, 0.4357, 0.8121], ["B", 0.2813, 0.0348, 0.0965], ["O", 0.8244, 0.0763, 0.5321], ["O", 0.2386, 0.4169, 0.6197], ["O", 0.7399, 0.4344, 0.4845], ["B", 0.5202, 0.9746, 0.865], ["O", 0.6327, 0.7345, 0.1597], ["B", 0.9545, 0.1938, 0.1284], ["O", 0.7886, 0.1235, 0.7063], ["B", 0.1068, 0.7711, 0.2854], ["O", 0.2949, 0.7993, 0.7529], ["B", 0.0093, 0.9715, 0.6217], ["O", 0.9359, 0.0079, 0.3785], ["B", 0.0493, 0.0576, 0.2104], ["B", 0.976, 0.29, 0.38], ["O", 0.2294, 0.1874, 0.6077], ["B", 0.6212, 0.333, 0.7434], ["B", 0.2074, 0.4086, 0.0205], ["B", 0.2494, 0.9483, 0.9182], ["B", 0.1671, 0.199, 0.6969], ["O", 0.3605, 0.6992, 0.8848], ["O", 0.9259, 0.6604, 0.0742], ["B", 0.3675, 0.4847, 0.9143], ["O", 0.4523, 0.5591, 0.9283], ["O", 0.3653, 0.3882, 0.4879], ["B", 0.2358, 0.3363, 0.1919], ["B", 0.2987, 0.6516, 0.5095], ["O", 0.5414, 0.4107, 0.4126], ["O", 0.6971, 0.4686, 0.2791], ["O", 0.6493, 0.8954, 0.6286], ["O", 0.6998, 0.0538, 0.044], ["O", 0.2613, 0.6943, 0.6006], ["O", 0.0692, 0.3493, 0.3668], ["O", 0.6672, 0.4103, 0.6812], ["B", 0.382, 0.1597, 0.4128], ["B", 0.1429, 0.3832, 0.6656], ["B", 0.006, 0.3609, 0.0257], ["Si", 0.769, 0.3995, 0.6016], ["O", 0.0055, 0.1481, 0.2094], ["Si", 0.8838, 0.1075, 0.4229], ["O", 0.2943, 0.8573, 0.9313], ["B", 0.1823, 0.9545, 0.2417], ["B", 0.9624, 0.4491, 0.7067], ["O", 0.4314, 0.0144, 0.8233], ["O", 0.7888, 0.2778, 0.6078], ["O", 0.2784, 0.2656, 0.2534], ["O", 0.6872, 0.2844, 0.3496], ["O", 0.8468, 0.5411, 0.92], ["O", 0.5258, 0.7261, 0.9793], ["O", 0.9924, 0.9186, 0.5289], ["B", 0.1475, 0.0198, 0.7597], ["B", 0.4751, 0.7334, 0.5449], ["O", 0.4124, 0.3587, 0.662], ["O", 0.2323, 0.5896, 0.4468], ["O", 0.3652, 0.4159, 0.8327], ["O", 0.498, 0.9906, 0.649], ["O", 0.8993, 0.8309, 0.383], ["O", 0.2814, 0.4813, 0.9799], ["B", 0.64, 0.9663, 0.011], ["O", 0.9315, 0.0218, 0.6727], ["B", 0.7966, 0.0618, 0.0955], ["B", 0.9026, 0.4579, 0.9059], ["B", 0.7354, 0.5461, 0.2158], ["O", 0.793, 0.1451, 0.3439], ["B", 0.3358, 0.3858, 0.5913], ["Si", 0.8147, 0.6053, 0.0233], ["O", 0.451, 0.2464, 0.4245], ["B", 0.9104, 0.9251, 0.1481], ["O", 0.4066, 0.6701, 0.4833], ["O", 0.2674, 0.0244, 0.9908], ["O", 0.1819, 0.9586, 0.835], ["O", 0.5397, 0.9799, 0.9694], ["O", 0.1014, 0.4143, 0.9954], ["O", 0.3108, 0.1312, 0.1333], ["O", 0.7558, 0.5289, 0.1118], ["O", 0.2552, 0.9521, 0.1621], ["Si", 0.6422, 0.7537, 0.0339], ["O", 0.3366, 0.0712, 0.6822], ["B", 0.7853, 0.2486, 0.3419], ["B", 0.7471, 0.2136, 0.6867], ["B", 0.3145, 0.172, 0.2327], ["B", 0.6567, 0.8326, 0.5444], ["O", 0.7546, 0.8418, 0.4953], ["O", 0.9123, 0.3918, 0.9884], ["O", 0.0624, 0.4465, 0.6634], ["O", 0.0073, 0.2837, 0.0968], ["O", 0.1225, 0.2886, 0.7114], ["B", 0.331, 0.7526, 0.6658], ["B", 0.4367, 0.3766, 0.7666], ["O", 0.7166, 0.8039, 0.3155], ["B", 0.306, 0.12, 0.5941], ["O", 0.0134, 0.9732, 0.1484], ["O", 0.4398, 0.7691, 0.6403], ["B", 0.8488, 0.0726, 0.6365], ["O", 0.141, 0.0474, 0.2657], ["O", 0.5322, 0.3475, 0.8026], ["O", 0.6641, 0.2405, 0.7496], ["B", 0.5771, 0.9364, 0.6911], ["B", 0.7022, 0.7278, 0.2424], ["O", 0.6786, 0.8736, 0.0148], ["B", 0.7885, 0.82, 0.396], ["O", 0.7538, 0.6425, 0.2597], ["O", 0.9762, 0.203, 0.4395], ["B", 0.4463, 0.6623, 0.9334], ["O", 0.1465, 0.8711, 0.2979], ["O", 0.3476, 0.103, 0.4981], ["Si", 0.6662, 0.4013, 0.3811], ["O", 0.8933, 0.8214, 0.1397], ["B", 0.3168, 0.7867, 0.8575], ["O", 0.147, 0.1239, 0.7699], ["O", 0.86, 0.153, 0.0839], ["O", 0.2432, 0.3355, 0.0849], ["B", 0.1506, 0.6085, 0.38], ["O", 0.0455, 0.7353, 0.201], ["O", 0.5775, 0.76, 0.5103], ["B", 0.9451, 0.9187, 0.4333], ["B", 0.957, 0.7411, 0.1397], ["O", 0.733, 0.6863, 0.9852], ["O", 0.1068, 0.9705, 0.669], ["O", 0.8795, 0.3149, 0.3368], ["B", 0.1176, 0.4314, 0.314], ["O", 0.59, 0.9306, 0.7982], ["O", 0.0908, 0.5283, 0.3336], ["O", 0.8233, 0.9799, 0.1518], ["O", 0.1916, 0.418, 0.2375], ["B", 0.4524, 0.3483, 0.4423]]}, "run_times": ["r²SCAN and HSE06 on the channel's crystal in our DFT code (8 atoms): 8 s on 16 vCPUs (Intel Xeon).", "melt, quench and vibrations of the glass with PET-MAD, 6 runs (130 atoms): 2,673 to 3,858 s each on 4 vCPUs (AMD EPYC).", "r²SCAN relaxation of the glass in our DFT code, 6 runs (130 atoms): 301 to 851 s each on 16 vCPUs (AMD EPYC).", "levels of the glass in our DFT code, once with HSE06 and twice with dielectric-dependent PBE0, 6 runs (130 atoms): 257 to 444 s each on 16 vCPUs (AMD EPYC).", "melt and quench of the insulator on the channel with PET-MAD, 10 runs (300 atoms): 633 to 1,899 s each on 16 vCPUs (AMD EPYC, Intel Xeon).", "r²SCAN relaxation of the stack in our DFT code, 10 runs (396 atoms): 309 to 630 s each on 16 vCPUs (Intel Xeon)."]}